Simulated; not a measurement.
{"formula": "Eu2Pd3Si", "space_group": "R-3m", "property": "band gap", "method": {"name": "HSE06, without phonons or spin–orbit coupling", "program": "dft", "known_error": "In our tests HSE06 closed several narrow gaps, of up to 0.3 eV, and an optical one of 0.75 eV. A zero can also be false where the real crystal has a lower symmetry."}, "notes": ["The remaining notes are on the crystal's structure and ground state.", "r²SCAN puts Eu's filled 4f levels too high, which narrows the gap of a compound of divalent Eu or closes it, and its volume can be 5% too small.", "r²SCAN can choose the wrong magnetic order in a metal."], "structure": {"cell": {"a": 5.657, "c": 12.332}, "sites": [["Eu", "6c", 0, 0, 0.375], ["Pd", "9d", 0.5, 0, 0.5], ["Si", "3a", 0, 0, 0]], "relaxed_in": "r²SCAN", "starting_structure": "a calculated one from the Alexandria database"}, "values": {"band_gap_eV": 0.0}, "ground_state": {"method": "r²SCAN", "program": "dft", "energy_above_hull_meV_per_atom": 17, "band_gap_eV": 0.0, "magnetic_order": "ferromagnetic"}, "notes_on_the_results": {"notes": ["Neither spin has a gap at the Fermi level in HSE06."]}, "run_times": {"this_property": ["HSE06 single point with band energies, 2 runs (6 atoms, 5×5×5 k-mesh, bands at 7 k-points, spin-polarised): 54 to 62 s each on 16 vCPUs (Intel Xeon).", "PBEsol+U single point, 2 runs (6 atoms, 3×3×3 k-mesh, spin-polarised): 5 s each on 4 vCPUs (Intel Xeon).", "PBEsol+U search for the lowest filling of the orbitals (6 atoms, 3×3×3 k-mesh, spin-polarised, light settings): 26 s on 4 vCPUs (Intel Xeon).", "Together these used 33 vCPU-minutes."]}}